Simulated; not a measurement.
{"formula": "Sc2Pd5Pt", "space_group": "Pbam", "property": "electric field gradients and quadrupole couplings", "method": {"name": "r²SCAN", "program": "our DFT code", "known_error": "These runs use's own PAW data, which differ from the ground state's."}, "notes": ["The gradients are for atoms at rest. Vzz is the tensor's principal value of largest size. A coupling is the size of eQVzz/h, for the isotope's tabulated quadrupole moment Q (Stone, IAEA, INDC(NDS)-0833, 2021). A site's number counts its element's sites in the structure's order.", "Spin–orbit coupling is left out, which can move the gradients at and beside Pt. In our tests it moved some heavy elements' by next to nothing, and Bi's in Bi₂Se₃ by over half.", "We haven't compared a gradient at Pt with measurement, so the known error doesn't cover it."], "caution": "Some of these results are doubtful; see the notes after them.", "structure": {"cell": {"a": 5.618, "b": 11.24, "c": 3.978}, "sites": [["Sc", "4g", 0.2479, 0.3761, 0], ["Pd", "2b", 0, 0, 0.5], ["Pd", "4g", 0.2503, 0.6255, 0], ["Pd", "4h", -0.0002, 0.25, 0.5], ["Pt", "2d", 0, 0.5, 0.5]], "relaxed_in": "r²SCAN", "starting_structure": "a calculated one from the Alexandria database"}, "values": {"sites": {"Sc": {"Vzz_1e21_V_per_m2": 0.34, "asymmetry": 0.07, "isotope": "45Sc", "quadrupole_coupling_size_MHz": 1.78, "highest_NQR_line_MHz": 0.382}, "Pd1": {"Vzz_1e21_V_per_m2": -7.34, "asymmetry": 0.02, "isotope": "105Pd", "quadrupole_coupling_size_MHz": 117, "highest_NQR_line_MHz": 35.1}, "Pd2": {"Vzz_1e21_V_per_m2": -7.29, "asymmetry": 0.04, "isotope": "105Pd", "quadrupole_coupling_size_MHz": 116, "highest_NQR_line_MHz": 34.9}, "Pd3": {"Vzz_1e21_V_per_m2": -7.13, "asymmetry": 0.08, "isotope": "105Pd", "quadrupole_coupling_size_MHz": 114, "highest_NQR_line_MHz": 34.1}, "Pt": {"Vzz_1e21_V_per_m2": -15.0, "asymmetry": 0.11, "Vzz_axis": "at 89° to its shortest bond (to Sc)"}}}, "ground_state": {"method": "r²SCAN", "program": "our DFT code", "energy_above_hull_meV_per_atom": 2, "magnetic_order": "none"}, "notes_on_the_results": {"notes": ["Among the atoms of Pt, Vzz lies along 2 different directions.", "By Löwdin's projections in our DFT code, Pt's d orbitals hold 9.08 electrons, and dxy + dx²−y² − (dxz + dyz)/2 − dz² is +0.02, with z along the axis of Vzz. These counts move charge from anions to cations, so they compare only between sites with like neighbours, and to about 0.03 electron. A positive imbalance makes Vzz more positive, but uneven p orbitals, which aren't counted, often outweigh it.", "The gradient at Pd1, Pd2, Pd3 and Pt is what is left of large parts that cancel. In our repeats of gradients over 0.3 × 10²¹ V/m² that passed our other checks, our DFT code's and VASP's sizes differed by over a quarter at 3 of 36 sites of Pd.", "At Sc, Pd1, Pd2 and Pd3, a coarser mesh of k-points may change the gradient by up to a quarter, or by 0.04 × 10²¹ V/m² where it is small."]}, "run_times": {"this_property": ["Our DFT code, r²SCAN single point with electric field gradients (16 atoms, 704 k-points): 1.8 min on 4 vCPUs (Intel Xeon).", "Our DFT code, r²SCAN single point with electric field gradients on a coarser k-mesh as a check (16 atoms, 378 k-points): 57 s on 4 vCPUs (Intel Xeon).", "Our DFT code, r²SCAN single point (16 atoms, 378 k-points): 37 s on 16 vCPUs (Intel Xeon).", "Together these used 21 vCPU-minutes."]}}